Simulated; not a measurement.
{"conductor": "Cu3Al (space group Pmmn)", "space_group": "Pmmn (59)", "shape": "a free-standing (100) film", "atoms_in_the_bare_cut's_repeat": "Al6Cu18", "nominal_thickness_nm_at_r²SCAN's_lattice": 1.26, "series": ["The (100) films of Cu3Al (space group Pmmn)", "Conductors' bare films of about 1.15 nm in thickness"], "about": "The ballistic conductance counts the channels that are open along the current, with the atoms at rest. It's the most that this perfect periodic structure could pass, with ideal contacts, and isn't a resistivity: a real line conducts far less once it's longer than a mean free path, and roughness can scatter its surface's states most.", "method": "Plane-wave PAW DFT in VASP, in r²SCAN, PBEsol and RPBE, at 450 eV, with the datasets Al and Cu, about 15 Å of vacuum and no dipole correction. The structure is r²SCAN's, and in PBEsol and RPBE it's scaled evenly to that method's own bulk volume, without being relaxed again. The self-consistent run, which gives the work function, has a Gaussian smearing of 0.06 eV, and k-points that span 60 Å or more. In its fixed potential we took the bands and their slopes at 99 k-points in r²SCAN. Our own script then continued each level linearly across its cell of that mesh, found the chemical potential at 300 K, and averaged the number of open channels over the electrons' energies. The bulk's values are calculated likewise, along the same direction. The nominal thickness is that of a layer that holds the conductor's atoms at the bulk's mean volume for an atom. The excess energy is at 0 K, over as much of the bulk crystal as its atoms make. 1 fΩ m² is 10⁻¹⁵ Ω m², and one quantum is 77.5 µS.", "structure_found_by": "It's a flat cut through the crystal. It keeps r²SCAN's bulk lattice along its plane, in the shortest repeat. PBEsol relaxed all its atoms, both as cut and from a shaken start with no symmetry. The shaken one ended no lower, to within 8 meV, so r²SCAN then relaxed the other. Longer repeats and other packings weren't searched, so it needn't be the lowest form, and a real film might reconstruct or break up. r²SCAN's relaxation has 0.1 eV of smearing, and k-points that span 40 Å or more. With those it also tried a start with parallel moments and one with mixed signs. No moment of 0.1 μB stayed that lowers the cell by 3 meV, so the final runs start with no spin.", "tests": "Our sums gave free electrons' exact conductance within 1% in one, two and three dimensions, but they can miscount at a node or a small gap, usually upwards, unless the mesh there is very fine. Several metals' bulk conductances are within about 1% of those that a second code, our DFT code, gave by another method, and CoSi's and CuAl2's within 3%. A finer mesh moved most tested bulks' by at most about 1%. In seven films, of Cu, Ru, Mo, NiAl, MoP, CoSi and NbAs, a cutoff of 600 eV, 5 Å more vacuum, denser k-points or a finer mesh for the bands moved r²SCAN's conductance by at most 1.1%, its excess energy by 0.4% and its work function by 0.03 eV (0.7%). ", "lab_check": "The conductance hasn't been checked against measurements. The work functions missed our check, on 24 clean faces of ten elements, in films of 1.5 nm or more, against Derry, Kern and Worth's recommended values (as arXiv:1902.07811 quotes them). On average r²SCAN's were 0.28 eV (5.9%) off, PBEsol's 0.20 eV (4.2%) and RPBE's 0.41 eV (8.7%), mostly too low, where our mark was 5%. Their changes between faces were 38 to 43% off, against a mark of 35%, though about 89% had the right sign.", "results": {"r²SCAN": {"ballistic_conductance_along": {"[001]": {"in_quanta_of_2e2_over_h_per_nm_of_width": 14.4, "per_area_of_the_cross_section_per_fOhm_m2": 0.889, "the_bulk's_per_fOhm_m2": 0.944, "over_the_bulk's": 0.942, "quanta_with_the_chemical_potential_shifted_by_eV": {"-0.2": 12.4, "-0.1": 13.0, "+0.1": 14.6, "+0.2": 14.1}, "conductivity_over_the_bulk's_if_all_states_had_one_lifetime": 0.837}, "[010]": {"in_quanta_of_2e2_over_h_per_nm_of_width": 13.9, "per_area_of_the_cross_section_per_fOhm_m2": 0.859, "the_bulk's_per_fOhm_m2": 0.942, "over_the_bulk's": 0.912, "quanta_with_the_chemical_potential_shifted_by_eV": {"-0.2": 14.5, "-0.1": 14.3, "+0.1": 14.1, "+0.2": 14.9}, "conductivity_over_the_bulk's_if_all_states_had_one_lifetime": 0.756}}, "density_of_states_at_the_chemical_potential_per_eV_and_atom_of_the_conductor": 0.353, "the_bulk's_density_of_states": 0.305, "work_function_eV": 4.88, "excess_energy_eV_per_atom": 0.178, "excess_energy_per_nominal_surface_J_m2": 1.49}, "PBEsol": {"lengths_scaled_by": 0.998, "ballistic_conductance_along": {"[001]": {"in_quanta_of_2e2_over_h_per_nm_of_width": 14.5, "per_area_of_the_cross_section_per_fOhm_m2": 0.895, "the_bulk's_per_fOhm_m2": 0.957, "over_the_bulk's": 0.935, "quanta_with_the_chemical_potential_shifted_by_eV": {"-0.2": 12.7, "-0.1": 13.2, "+0.1": 14.7, "+0.2": 14.2}, "conductivity_over_the_bulk's_if_all_states_had_one_lifetime": 0.85}, "[010]": {"in_quanta_of_2e2_over_h_per_nm_of_width": 14.3, "per_area_of_the_cross_section_per_fOhm_m2": 0.886, "the_bulk's_per_fOhm_m2": 0.96, "over_the_bulk's": 0.922, "quanta_with_the_chemical_potential_shifted_by_eV": {"-0.2": 14.6, "-0.1": 14.4, "+0.1": 14.6, "+0.2": 15.1}, "conductivity_over_the_bulk's_if_all_states_had_one_lifetime": 0.776}}, "density_of_states_at_the_chemical_potential_per_eV_and_atom_of_the_conductor": 0.364, "the_bulk's_density_of_states": 0.322, "work_function_eV": 4.89, "excess_energy_eV_per_atom": 0.184, "excess_energy_per_nominal_surface_J_m2": 1.54}, "RPBE": {"lengths_scaled_by": 1.0232, "ballistic_conductance_along": {"[001]": {"in_quanta_of_2e2_over_h_per_nm_of_width": 13.8, "per_area_of_the_cross_section_per_fOhm_m2": 0.834, "the_bulk's_per_fOhm_m2": 0.936, "over_the_bulk's": 0.891, "quanta_with_the_chemical_potential_shifted_by_eV": {"-0.2": 12.7, "-0.1": 12.9, "+0.1": 13.7, "+0.2": 13.8}, "conductivity_over_the_bulk's_if_all_states_had_one_lifetime": 0.774}, "[010]": {"in_quanta_of_2e2_over_h_per_nm_of_width": 14.2, "per_area_of_the_cross_section_per_fOhm_m2": 0.857, "the_bulk's_per_fOhm_m2": 0.953, "over_the_bulk's": 0.899, "quanta_with_the_chemical_potential_shifted_by_eV": {"-0.2": 14.6, "-0.1": 14.5, "+0.1": 14.5, "+0.2": 15.4}, "conductivity_over_the_bulk's_if_all_states_had_one_lifetime": 0.751}}, "density_of_states_at_the_chemical_potential_per_eV_and_atom_of_the_conductor": 0.38, "the_bulk's_density_of_states": 0.336, "work_function_eV": 4.63, "excess_energy_eV_per_atom": 0.139, "excess_energy_per_nominal_surface_J_m2": 1.11}}, "agreement_on_the_conductance_per_area": {"[001]": {"range_across_methods_as_percent_of_their_mean": 7, "it_is": "below the bulk's in every method"}, "[010]": {"range_across_methods_as_percent_of_their_mean": 3, "it_is": "below the bulk's in every method"}}, "inside_the_film": {"about": "In r²SCAN. The shares of the conductance along [001] weigh each state by its projections on the atoms' spheres, which favour d orbitals.", "layers": 6, "spacings_of_the_top_layers_in_the_bulk_and_here_A": [[2.094, 2.111], [2.094, 2.096], [2.094, 2.098]], "percent_of_the_conductance_by_layer_from_the_top": [["AlCu3", 17.9], ["AlCu3", 16.7], ["AlCu3", 15.5], ["AlCu3", 15.5], ["AlCu3", 16.7], ["AlCu3", 17.9]]}, "structure_in_r²SCAN": {"repeat_A": [[4.4724, 0.0, 0.0], [0.0, 5.1371, 0.0]], "currents'_directions": {"[001]": [1.0, 0.0, 0.0], "[010]": [0.0, -1.0, 0.0]}, "atoms_A": [["Cu", 3.736, 1.285, 7.516], ["Cu", 3.736, 3.852, 7.516], ["Cu", 5.974, 0.0, 7.515], ["Al", 5.985, 2.569, 7.429], ["Cu", 5.213, 1.296, 9.598], ["Cu", 5.213, 3.841, 9.598], ["Cu", 2.975, 2.569, 9.626], ["Al", 2.984, 0.0, 9.595], ["Cu", 3.743, 1.28, 11.698], ["Cu", 3.743, 3.857, 11.698], ["Cu", 5.965, 0.0, 11.695], ["Al", 5.974, 2.569, 11.712], ["Cu", 5.202, 1.289, 13.802], ["Cu", 5.202, 3.849, 13.802], ["Cu", 2.98, 2.569, 13.805], ["Al", 2.971, 0.0, 13.788], ["Cu", 3.732, 1.273, 15.902], ["Cu", 3.732, 3.864, 15.902], ["Cu", 5.97, 0.0, 15.874], ["Al", 5.961, 2.569, 15.905], ["Cu", 5.209, 1.284, 17.984], ["Cu", 5.209, 3.854, 17.984], ["Cu", 2.971, 2.569, 17.985], ["Al", 2.96, 0.0, 18.071]]}, "run_times": ["r²SCAN relaxation of a bulk crystal, in VASP, 2 runs (8 atoms): 101 to 342 s each on 16 vCPUs (AMD EPYC, Intel Xeon).", "r²SCAN bands of a bulk crystal, in VASP (8 atoms): 1,508 s on 32 vCPUs (AMD EPYC).", "PBEsol relaxation of a bulk crystal, in VASP, 2 runs (8 atoms): 50 to 283 s each on 16 vCPUs (AMD EPYC).", "PBEsol bands of a bulk crystal, in VASP (8 atoms): 558 s on 32 vCPUs (AMD EPYC).", "RPBE relaxation of a bulk crystal, in VASP, 2 runs (8 atoms): 68 to 241 s each on 16 vCPUs (AMD EPYC).", "RPBE bands of a bulk crystal, in VASP (8 atoms): 674 s on 32 vCPUs (AMD EPYC).", "PBEsol relaxation of a film, in VASP, 2 runs (24 atoms): 277 to 553 s each on 32 vCPUs (Intel Xeon).", "r²SCAN relaxation of a film, in VASP (24 atoms): 1,508 s on 32 vCPUs (Intel Xeon).", "r²SCAN single point of a film, in VASP, 2 runs (24 atoms): 790 to 1,209 s each on 32 vCPUs (AMD EPYC, Intel Xeon).", "r²SCAN bands of a film, in VASP (24 atoms): 1,854 s on 32 vCPUs (AMD EPYC).", "r²SCAN single point of a bulk crystal, in VASP (8 atoms): 519 s on 16 vCPUs (AMD EPYC).", "PBEsol bands of a film, in VASP (24 atoms): 1,001 s on 32 vCPUs (AMD EPYC).", "PBEsol single point of a bulk crystal, in VASP (8 atoms): 152 s on 16 vCPUs (Intel Xeon).", "RPBE bands of a film, in VASP (24 atoms): 1,033 s on 32 vCPUs (AMD EPYC).", "RPBE single point of a bulk crystal, in VASP (8 atoms): 136 s on 16 vCPUs (AMD EPYC)."]}